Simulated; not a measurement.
{"formula": "LiSnSbCl6", "space_group": "P312", "property": "refractive index and optical absorption", "method": {"name": "r²SCAN+rVV10 by independent particles, moved to HSE06's gap, without excitons, local fields, phonons or spin–orbit coupling", "program": "dft", "known_error": "In our tests on 54 crystals with direct gaps over 1.2 eV, it missed the refractive index measured below the gap by 3% on average, while Abbe numbers were about a quarter too high, and absorption near the edge was often only half the measured."}, "notes": ["If p, d or f levels of Sb form a band edge, spin–orbit coupling mixes them, which can shrink the spread between polarisations.", "The onsets share the error of HSE06's gap. In our tests on 31 oxides and halides of Zn, Cd, Ga, In, Ge, Sn or Sb, HSE06's gap was nearly always narrower than the measured one, by 0.55 eV on average.", "The remaining notes are on the crystal's structure and ground state.", "The gap of a halide in r²SCAN+rVV10 is typically 25 to 35% too narrow, by our tests.", "With spin–orbit coupling a gap in r²SCAN+rVV10 is usually too narrow, so it needn't be nearer the real one than the gap without."], "caution": "Some of these results are doubtful; see the notes after them.", "values": {"refractive_index_at_long_wavelengths": 2.17, "electronic_permittivity": 4.73, "refractive_index_at_589_nm": 2.31, "refractive_index_at_589_nm_by_polarisation": {"across c": 2.31, "along c": 2.33}, "birefringence_at_long_wavelengths": 0.009, "birefringence_at_589_nm": 0.027, "abbe_number": 10, "onset_of_direct_absorption_at_1_per_μm_eV": 3.11, "onset_above_band_gap_eV": 0.32, "onset_of_direct_absorption_at_10_per_μm_eV": 3.55, "direct_absorption_at_589_nm_per_μm": 0, "efficiency_of_an_ideal_solar_cell_0.5_μm_thick_by_direct_absorption_percent": 3.1}, "structure": {"cell": {"a": 6.624, "c": 6.169}, "sites": [["Li", "1a", 0, 0, 0], ["Sn", "1d", "1/3", "2/3", 0.5], ["Sb", "1e", "2/3", "1/3", 0], ["Cl", "6l", 0.3223, 0.0145, 0.2407]], "relaxed_in": "r²SCAN+rVV10", "starting_structure": "a calculated one from the Alexandria database"}, "ground_state": {"method": "r²SCAN+rVV10", "program": "dft", "energy_above_hull_meV_per_atom": 53, "magnetic_order": "none"}, "notes_on_the_results": {"notes": ["Every transition is moved up by 0.46 eV, which makes the least direct gap 3.05 eV, as in HSE06. The band gap in HSE06 is 2.79 eV, and without phonons nothing is absorbed between the two.", "The transition across r²SCAN+rVV10's least direct gap, at Γ, is allowed: its Kane energy 2|p|²/m is 1.31 eV, as a mean over polarisations (0.00 across c and 3.9 along c).", "Some polarisation reaches 1 per μm at 3.06 eV, and at 3.28 eV all of them do, a spread of 0.22 eV. By axis, it is first reached at 3.28 eV across c and 3.06 eV along c.", "Up to 10 eV, the mean ε₂, smoothed by 0.1 eV, has peaks of 7.8 at 4.2 eV, 7.0 at 5.9 eV and 3.6 at 7.6 eV.", "Sunlight (AM1.5G) offers 3.2 mA/cm² above the band gap of 2.79 eV, of which a film 500 nm thick on a mirror, with no reflection at its front, absorbs 1.3 by direct transitions. With only the radiative loss of a perfect absorber with that gap, a film's efficiency would be 3.1%.", "Spin–orbit coupling, which is left out, narrows the least direct gap by 0.07 eV, and may move the onsets by as much."]}, "run_times": {"this_property": ["HSE06 single point with band energies (9 atoms, 4×4×4 k-mesh, bands at 2 k-points): 17 s on 16 vCPUs (AMD EPYC).", "r²SCAN+rVV10 single point with independent-particle optics (9 atoms, 81 k-points, 80 bands, k·p interpolation between the k-points): 54 s on 4 vCPUs (Intel Xeon).", "r²SCAN+rVV10 single point with independent-particle optics (9 atoms, 81 k-points, 1 k-point for the optics, 19 empty bands): 34 s on 4 vCPUs (Intel Xeon).", "Together these used 10 vCPU-minutes."]}}